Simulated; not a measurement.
{"formula": "Sr2VS4", "space_group": "P2_1/m", "property": "refractive index and optical absorption", "method": {"name": "r²SCAN+rVV10 by independent particles, moved to HSE06's gap, without excitons, local fields, phonons or spin–orbit coupling", "program": "dft", "known_error": "We have no test on magnets, and in our tests on 54 other crystals with direct gaps over 1.2 eV, it missed the refractive index measured below the gap by 3% on average."}, "notes": ["HSE06 can open a false gap in a magnetic chalcogenide, pnictide or intermetallic compound of V, Cr, Fe, Co or Ni that is really a metal, or make a real gap far too wide: in one of our tests three times the measured one.", "The onsets share the error of HSE06's gap. In our tests on 44 magnetic insulators of 3d metals, HSE06 missed the measured gap, mostly an edge of absorption, by 0.7 eV on average, and was usually too wide.", "The remaining notes are on the crystal's structure and ground state.", "Without a U, the gap in r²SCAN+rVV10 of a compound with moments on an open d shell can be several times too narrow.", "r²SCAN+rVV10 can choose the wrong magnetic order, or give one to a crystal that really has none."], "caution": "Some of these results are doubtful; see the notes after them.", "structure": {"cell": {"a": 6.691, "b": 6.59, "c": 8.238, "beta": 108.25}, "sites": [["Sr", "2e", 0.2157, 0.25, 0.0496], ["Sr", "2e", 0.2687, 0.25, 0.5687], ["V", "2e", 0.7677, 0.25, 0.1981], ["S", "2e", 0.5789, 0.25, 0.3739], ["S", "2e", 0.6027, 0.25, 0.923], ["S", "4f", 0.0037, 0.0013, 0.7387]], "relaxed_in": "r²SCAN+rVV10", "starting_structure": "a calculated one from the Alexandria database"}, "values": {"refractive_index_at_long_wavelengths": 2.34, "electronic_permittivity": 5.49, "refractive_index_at_589_nm": 2.51, "refractive_index_at_589_nm_by_polarisation": {"at 50° from a": 2.29, "at 29° from b": 2.34, "at 32° from c": 2.92}, "birefringence_at_long_wavelengths": 0.198, "birefringence_at_589_nm": 0.628, "abbe_number": null, "onset_of_direct_absorption_at_1_per_μm_eV": 1.95, "onset_above_band_gap_eV": 0.07, "onset_of_direct_absorption_at_10_per_μm_eV": 2.02, "direct_absorption_at_589_nm_per_μm": 20, "efficiency_of_an_ideal_solar_cell_0.5_μm_thick_by_direct_absorption_percent": 22.4}, "ground_state": {"method": "r²SCAN+rVV10", "program": "dft", "energy_above_hull_meV_per_atom": 51, "magnetic_order": "antiferromagnetic"}, "notes_on_the_results": {"notes": ["Every transition is moved up by 1.53 eV, which makes the least direct gap 1.95 eV, as in HSE06. The band gap in HSE06 is 1.88 eV, and without phonons nothing is absorbed between the two.", "The transition across r²SCAN+rVV10's least direct gap is weak: its Kane energy 2|p|²/m is 0.01 eV, as a mean over polarisations. The first transition at that point whose mean Kane energy is 1 eV or more lies 2.81 eV higher. But absorption is strong just above that gap, so the transition across the least direct gap doesn't describe the edge.", "The polarisations' onsets lie close together: their spread, from where one reaches 1 per μm to where all do, is 0.08 eV.", "Up to 9 eV, the mean ε₂, smoothed by 0.1 eV, has peaks of 2.6 at 2.1 eV, 2.1 at 2.7 eV and 6.6 at 5.5 eV.", "Light of 589 nm lies above the direct gap, so the index there is the real part of a complex one, which we haven't tested and which can change fast with the wavelength. The mean index doesn't rise from 656 nm to 486, where it is 2.71 and 2.68, so it has no Abbe number.", "Sunlight (AM1.5G) offers 17.6 mA/cm² above the band gap of 1.88 eV, of which a film 500 nm thick on a mirror, with no reflection at its front, absorbs 15.5 by direct transitions. With only the radiative loss of a perfect absorber with that gap, a film's efficiency would be 22.4%. That is as uncertain as the absorption near the edge.", "The shift exceeds the gap that it corrects, so the strength of the absorption near the edge is uncertain. Where that absorption is strong, the index is uncertain too, even at long wavelengths. In a magnet one shift for all transitions is crude, and those within an ion's own shell, which colour many such crystals, are missing. Its magnetic order, with its orbitals, has less symmetry than the given structure, and so adds to any difference between polarisations. Domains, or warmth, would average that part out.", "The remaining notes are on the crystal's structure and ground state.", "In its magnetic order, a distortion strains the crystal by up to 0.5% and shifts atoms by up to 0.04 Å, which is averaged out in the structure that is given."]}, "run_times": {"this_property": ["HSE06 single point with band energies (28 atoms, 12 k-points, bands at 7 k-points, spin-polarised): 90 s on 32 vCPUs (AMD EPYC).", "r²SCAN+rVV10 single point with independent-particle optics (28 atoms, 63 k-points, 300 bands, k·p interpolation between the k-points, spin-polarised): 3.3 min on 16 vCPUs (AMD EPYC).", "r²SCAN+rVV10 single point with independent-particle optics (28 atoms, 63 k-points, 1 k-point for the optics, 95 empty bands, spin-polarised): 1.7 min on 16 vCPUs (AMD EPYC).", "Together these used 2.1 vCPU-hours."]}}